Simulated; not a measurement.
{"formula": "Ba2CmReO6", "space_group": "Fm-3m", "property": "optical response and colour of a metal", "method": {"name": "r²SCAN", "program": "dft", "known_error": "In our tests on 21 metals, its reflectance near 633 nm missed the measured one by 4 percentage points in the median, but by 19 to 28 in copper, TiN and AuAl₂, and in an earlier test by 38 in VN."}, "notes": ["The spectrum is that of independent particles, without local fields or spin–orbit coupling. The free electrons' damping isn't calculated, but taken as 0.1 eV. The transitions between bands are smeared by 0.1 eV, and their lifetimes, which would smooth peaks and dips, are left out.", "A reflectance is a flat surface's at normal incidence, and the colour is that of its mirror reflection in daylight. They and ε are means over polarisations. The film is free-standing and has that mean ε, and the sunlight is AM1.5G. The sphere is far smaller than the wavelength, and a value for a range is a mean over photon energy.", "These are the figures of the magnetic order that is given, and can change much with that order. The plasma energy and colour can be far off if the moments are false. Correlation, which makes the electrons of a narrow f band heavier, is left out, so the real plasma energies are probably lower. r²SCAN misplaces the f levels of Cm, so the transitions from or to them are unreliable.", "The lowest plasmon is taken as the first energy at which ε₁ rises through zero with an ε₂ under 2, or under 5 if that zero is sharp. The strongest peak of energy loss can lie far higher.", "The remaining notes are on the crystal's structure and ground state.", "Nearly all the compounds of Cm from which the hull is built are copies of like elements' compounds, so a missing competing phase is likelier than usual.", "Without a U, r²SCAN can turn an insulating oxide or halide with moments into a metal.", "The magnetic orders were compared without spin–orbit coupling, which is strong on Re, and can change which is lowest.", "r²SCAN can give a metal moments that are too large, or that the real one lacks, and can choose the wrong order."], "structure": {"cell": {"a": 8.503}, "sites": [["Ba", "8c", 0.25, 0.25, 0.25], ["Cm", "4a", 0, 0, 0], ["Re", "4b", 0.5, 0.5, 0.5], ["O", "24e", 0.2692, 0, 0]], "relaxed_in": "r²SCAN", "starting_structure": "a guess, made by putting other elements into another crystal's structure, with its cell estimated from like compounds, by learned potentials and a fit to DFT's volumes"}, "values": {"unscreened_plasma_energy_of_free_electrons_eV": 1.88, "lowest_plasmon_eV": 0.85, "interband_onset_eV": null, "width_of_clear_window_above_plasmon_eV": 0.9, "reflectance_percent": {"450 nm": 17, "550 nm": 16, "633 nm": 16, "650 nm": 16}, "permittivity_at_633_nm": {"ε1": 5.0, "ε2": 1.5}, "interband_ε2": {"0.5 eV": 0.4, "0.75 eV": 0.09, "1 eV": 0.01, "1.25 eV": 0.0, "1.5 eV": 0.0, "2 eV": 1.3, "3 eV": 1.7, "5 eV": 3.9}, "colour_CIELAB": {"L*": 47, "a*": -1, "b*": -2, "C*": 3}, "sunlight_absorbed_by_an_opaque_piece_percent": 81, "daylight_through_a_10_nm_film_percent": 83, "absorption_of_a_small_sphere_in_water_um2_per_um3": {"400 to 700 nm": 4.7, "700 to 1350 nm": 0.83}, "mean_interband_ε2_from_800_to_2500_nm": 0.06}, "ground_state": {"method": "r²SCAN", "program": "dft", "energy_above_hull_meV_per_atom": 5, "magnetic_order": "ferrimagnetic"}, "notes_on_the_results": {"notes": ["With the transitions between bands, the lowest plasmon lies at 0.85 eV, where the mean ε₁ rises through zero and ε₂, with the free electrons' part, is 0.62.", "Up to 8 eV, the mean ε₂ of the transitions between bands has local peaks of 1.5 at 1.9 eV, 3.1 at 3.6 eV and 4.5 at 5.2 eV. It is already over 1 at 0.3 eV, the lowest energy that is looked at, so no onset is given. But it falls under 1 higher up. Counting only energies below 5 eV, it stays there longest from 0.39 eV, and that stretch ends at 1.75 eV. It stays under 1 from the plasmon up to 1.75 eV, which is a clear window of 0.90 eV.", "Between 0.5 and 5 eV, a small sphere of it in water absorbs with its most prominent peak at 0.67 eV, where its cross-section for each volume is 54 μm² per μm³ and ε is −3.4 + 1.3i. The sphere's plasmon needs ε₁ near −3.5 and a small ε₂."]}, "run_times": {"this_property": ["r²SCAN single point with independent-particle optics (10 atoms, 8×8×8 k-mesh, 74 empty bands, k·p interpolation between the k-points, spin-polarised): 39 min on 4 vCPUs (Intel Xeon)."]}}